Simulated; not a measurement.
{"formula": "NaP15", "space_group": "P-1", "property": "band gap", "method": {"name": "HSE06, without phonons or spin–orbit coupling, but for the values that name the coupling", "program": "dft", "known_error": "In our tests on 150 semiconductors to which it gave 1 to 4 eV, HSE06 missed the measured gap by 0.3 eV on average, and was up to about 1 eV too narrow in ionic ones."}, "notes": ["HSE06's band edges were sought on its k-mesh, at points where the ground state's bands lie at or near their edges, and where its own levels pointed to a narrower gap. So a place that symmetry doesn't fix is usually taken from those bands, and is only rough.", "Coordinates of k are in the reciprocal axes of the conventional cell."], "values": {"band_gap_eV": 2.04, "gap_type": "indirect", "valence_top_at": "near k = (0, 0.3, 0.37)", "conduction_bottom_at": "near k = (0.49, −0.44, 0.32)", "least_direct_gap_eV": 2.18, "least_direct_gap_at": "near k = (−0.45, 0.62, 0.11)", "band_gap_with_spin_orbit_eV": 2.04}, "structure": {"cell": {"a": 6.965, "b": 9.101, "c": 11.546, "alpha": 92.58, "beta": 100.03, "gamma": 106.96}, "sites": [["Na", "2i", 0.2109, 0.2113, 0.4985], ["P", "2i", 0.0122, 0.3392, 0.9037], ["P", "2i", 0.0221, 0.4446, 0.3361], ["P", "2i", 0.0193, 0.9013, 0.1614], ["P", "2i", 0.1073, 0.9133, 0.3515], ["P", "2i", 0.1054, 0.758, 0.7959], ["P", "2i", 0.2147, 0.5945, 0.2312], ["P", "2i", 0.2582, 0.4796, 0.6703], ["P", "2i", 0.2859, 0.8635, 0.6662], ["P", "2i", 0.3074, 0.9883, 0.0942], ["P", "2i", 0.3119, 0.4533, 0.8631], ["P", "2i", 0.3382, 0.6885, 0.9326], ["P", "2i", 0.3487, 0.8082, 0.3556], ["P", "2i", 0.3765, 0.2377, 0.1354], ["P", "2i", 0.4656, 0.0804, 0.7726], ["P", "2i", 0.4937, 0.7152, 0.6716]], "relaxed_in": "r²SCAN+rVV10", "starting_structure": "a calculated one from the Materials Project"}, "ground_state": {"method": "r²SCAN+rVV10", "program": "dft", "energy_above_hull_meV_per_atom": 0, "band_gap_eV": 1.53, "magnetic_order": "none"}, "notes_on_the_results": {"notes": ["Spin–orbit coupling doesn't change the gap in r²SCAN on this structure, and so is taken not to change HSE06's."]}, "run_times": {"this_property": ["HSE06 single point with band energies (32 atoms, 18 k-points, bands at 10 k-points): 67 s on 32 vCPUs (AMD EPYC).", "r²SCAN single point, 2 runs (32 atoms): 8 s (18 k-points) and 24 s (72 k-points) on 16 vCPUs (AMD EPYC).", "r²SCAN single point with band energies, 3 runs (32 atoms, 18 k-points): from 15 s (bands at 30 k-points) to 31 s (bands at 96 k-points) on 16 vCPUs (AMD EPYC), summing to 71 s.", "r²SCAN+SOC single point with band energies (32 atoms, 18 k-points, with a search for the band edges over many further k-points): 31 s on 16 vCPUs (AMD EPYC).", "Together these used 71 vCPU-minutes.", "Of these, the runs added for a study of the band edges with spin–orbit coupling (methods run: r²SCAN, r²SCAN+SOC) used 36 vCPU-minutes.", "A calculation may also rest on runs that weren't added for it."]}}